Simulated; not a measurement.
{"formula": "C10H20ClNO3", "space_group": "Cc", "property": "refractive index and optical absorption", "method": {"name": "r²SCAN+rVV10 by independent particles, moved to HSE06's gap, without excitons, local fields, phonons or spin–orbit coupling", "program": "dft", "known_error": "In our tests on three crystals of molecules or rare-gas atoms the refractive index was 6 to 9% too high, partly because their relaxed cells are denser than the measured ones."}, "notes": ["The onsets rest on HSE06's gap, which is too narrow in such crystals, and leave out excitons, which lower a real edge and so take back much of that error, or reverse it. In our two tests, that gap lay 0.3 and 0.4 eV above the measured edge of absorption.", "Coordinates of k are in the reciprocal axes of the conventional cell.", "The remaining notes are on the crystal's structure and ground state.", "In a crystal of molecules, the gap in r²SCAN+rVV10 was typically 35 to 45% narrower than by G₀W₀ in our tests."], "structure": {"cell": {"a": 12.145, "b": 8.098, "c": 12.39, "beta": 113.33}, "sites": [["C", "4a", 0, 0.0089, 0], ["C", "4a", 0.0087, 0.1452, 0.5764], ["C", "4a", 0.1328, 0.2187, 0.6118], ["C", "4a", 0.2648, 0.1575, 0.4051], ["C", "4a", 0.2779, 0.4523, 0.8903], ["C", "4a", 0.2863, 0.3061, 0.971], ["C", "4a", 0.3194, 0.2908, 0.2584], ["C", "4a", 0.3729, 0.4211, 0.4579], ["C", "4a", 0.4107, 0.2288, 0.0155], ["C", "4a", 0.4725, 0.1615, 0.4276], ["H", "4a", 0.0024, 0.0989, 0.6571], ["H", "4a", 0.0393, 0.2685, 0.9093], ["H", "4a", 0.0629, 0.0992, 0.057], ["H", "4a", 0.1841, 0.2311, 0.3823], ["H", "4a", 0.1882, 0.4934, 0.3588], ["H", "4a", 0.229, 0.3412, 0.2236], ["H", "4a", 0.2193, 0.2133, 0.9232], ["H", "4a", 0.2464, 0.0506, 0.3474], ["H", "4a", 0.2998, 0.1588, 0.6935], ["H", "4a", 0.2642, 0.3492, 0.0437], ["H", "4a", 0.2922, 0.4086, 0.8133], ["H", "4a", 0.299, 0.1205, 0.4969], ["H", "4a", 0.3203, 0.1725, 0.2169], ["H", "4a", 0.3594, 0.3821, 0.5363], ["H", "4a", 0.3817, 0.377, 0.2456], ["H", "4a", 0.4191, 0.1257, 0.0753], ["H", "4a", 0.4259, 0.1778, 0.9408], ["H", "4a", 0.4538, 0.0471, 0.3775], ["H", "4a", 0.5016, 0.1356, 0.521], ["H", "4a", 0.5007, 0.3815, 0.8608], ["O", "4a", 0.0382, 0.0206, 0.4075], ["O", "4a", 0.1538, 0.3544, 0.5829], ["O", "4a", 0.2175, 0.1143, 0.6782], ["N", "4a", 0.3589, 0.2597, 0.3872], ["Cl", "4a", 0.4701, 0.1922, 0.7283]], "relaxed_in": "r²SCAN+rVV10", "starting_structure": "a measured one from the Crystallography Open Database"}, "values": {"refractive_index_at_long_wavelengths": 1.61, "electronic_permittivity": 2.58, "refractive_index_at_589_nm": 1.62, "refractive_index_at_589_nm_by_polarisation": {"at 6° from c": 1.61, "nearly perpendicular to the bc plane": 1.62, "along b": 1.64}, "birefringence_at_long_wavelengths": 0.031, "birefringence_at_589_nm": 0.032, "abbe_number": 67, "onset_of_direct_absorption_at_1_per_μm_eV": 6.75, "onset_above_band_gap_eV": 0.03, "onset_of_direct_absorption_at_10_per_μm_eV": 8.06, "direct_absorption_at_589_nm_per_μm": 0, "efficiency_of_an_ideal_solar_cell_0.5_μm_thick_by_direct_absorption_percent": 0.0}, "ground_state": {"method": "r²SCAN+rVV10", "program": "dft", "energy_above_hull_meV_per_atom": 129, "magnetic_order": "none"}, "notes_on_the_results": {"notes": ["Every transition is moved up by 1.19 eV, which makes the least direct gap 6.74 eV, as in HSE06. That is also its band gap, to within 0.02 eV.", "The transition across r²SCAN+rVV10's least direct gap, at the zone-boundary point k = (0.5, 0.5, 0), is weak: its Kane energy 2|p|²/m is 0.02 eV, as a mean over polarisations. That is summed over the 2 transitions within about 0.03 eV of the lowest. The first transition at that point whose mean Kane energy is 1 eV or more lies 1.41 eV higher.", "Some polarisation reaches 1 per μm at 6.74 eV, and at 6.88 eV all of them do, a spread of 0.14 eV. The first polarisation lies nearly perpendicular to the ab plane and the last at 26° from a, 71° apart.", "Up to 14 eV, the mean ε₂, smoothed by 0.1 eV, has a peak of 2.2 at 8.3 eV.", "The remaining notes are on the crystal's structure and ground state.", "Its volume ends 6% smaller than in the measured structure from which it began. The calculation leaves out thermal and zero-point expansion."]}, "run_times": {"this_property": ["HSE06 single point with band energies (70 atoms, 15 k-points, bands at 6 k-points): 44 s on 16 vCPUs (AMD EPYC).", "r²SCAN+rVV10 single point with independent-particle optics (70 atoms, 45 k-points, 248 bands, k·p interpolation between the k-points): 63 s on 16 vCPUs (Intel Xeon).", "r²SCAN+rVV10 single point with independent-particle optics (70 atoms, 45 k-points, 1 k-point for the optics, 112 empty bands): 33 s on 16 vCPUs (AMD EPYC).", "Together these used 37 vCPU-minutes."]}}